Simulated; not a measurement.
{"formula": "ScNiSi", "space_group": "Pnma", "property": "optical response and colour of a metal", "method": {"name": "r²SCAN", "program": "dft", "known_error": "In our tests on 21 metals, its reflectance near 633 nm missed the measured one by 4 percentage points in the median, but by 19 to 28 in copper, TiN and AuAl₂, and in an earlier test by 38 in VN."}, "notes": ["The spectrum is that of independent particles, without local fields or spin–orbit coupling. The free electrons' damping isn't calculated, but taken as 0.1 eV. The transitions between bands are smeared by 0.1 eV, and their lifetimes, which would smooth peaks and dips, are left out.", "A reflectance is a flat surface's at normal incidence, and the colour is that of its mirror reflection in daylight. They and ε are means over polarisations. The film is free-standing and has that mean ε, and the sunlight is AM1.5G. The sphere is far smaller than the wavelength, and a value for a range is a mean over photon energy.", "The lowest plasmon is taken as the first energy at which ε₁ rises through zero with an ε₂ under 2, or under 5 if that zero is sharp. The strongest peak of energy loss can lie far higher. Over 8 eV ε₁ often grazes zero, so the plasmon can be many eV wide, and another zero could have counted. Its energy hasn't been tested against measurement."], "structure": {"cell": {"a": 6.413, "b": 3.987, "c": 6.909}, "sites": [["Sc", "4c", 0.0075, 0.25, 0.203], ["Ni", "4c", 0.3173, 0.25, 0.9211], ["Si", "4c", 0.199, 0.25, 0.5937]], "relaxed_in": "r²SCAN", "starting_structure": "a calculated one from the Materials Project"}, "values": {"unscreened_plasma_energy_of_free_electrons_eV": 3.37, "least_unscreened_plasma_energy_over_polarisations_eV": 2.42, "polarisation_of_plasmon_and_onset": "along b", "lowest_plasmon_eV": 16.99, "interband_onset_eV": null, "reflectance_percent": {"450 nm": 43, "550 nm": 45, "633 nm": 51, "650 nm": 51}, "permittivity_at_633_nm": {"ε1": 3.2, "ε2": 19}, "interband_ε2": {"0.5 eV": 56, "0.75 eV": 25, "1 eV": 22, "1.25 eV": 21, "1.5 eV": 16, "2 eV": 19, "3 eV": 13, "5 eV": 8.8}, "colour_CIELAB": {"L*": 74, "a*": 3, "b*": 4, "C*": 5}, "sunlight_absorbed_by_an_opaque_piece_percent": 49, "daylight_through_a_10_nm_film_percent": 29, "width_of_hyperbolic_range_eV": 0.0, "absorption_of_a_small_sphere_in_water_um2_per_um3": {"400 to 700 nm": 15, "700 to 1350 nm": 6.7}, "mean_interband_ε2_from_800_to_2500_nm": 25}, "ground_state": {"method": "r²SCAN", "program": "dft", "energy_above_hull_meV_per_atom": 0, "magnetic_order": "none"}, "notes_on_the_results": {"notes": ["The free electrons' plasma energy is 3.37 eV (2.7 along a, 4.6 along b and 2.4 along c). The plasmon is given for light polarised along b, where the crystal conducts best. That polarisation's ε₁ first rises through zero at 1.21 eV, but with an ε₂ of 11 that is too damped to count as a plasmon. The lowest zero that is sharp, or has little loss, is the plasmon at 16.99 eV.", "For light polarised along b, the ε₂ of the transitions between bands is already over 1 at 0.3 eV, the lowest energy that is looked at, so no onset is given. A clear window, in which it stays under 1 just above the plasmon, is looked for only where the plasmon lies under 5 eV.", "At 633 nm, by axis, ε is −2.5 + 17i along a, 4.9 + 17i along b and 7.3 + 24i along c. Depending on the polarisation, it reflects 54% along a, 47% along b and 53% along c, a contrast of 7 points.", "The absorption of a small sphere of it in water has no strong, clear peak between 0.5 and 5 eV, but rises to 52 μm² per μm³ by 5 eV. The sphere's plasmon needs ε₁ near −3.5 and a small ε₂.", "From 4.54 eV to 5.81 eV, ε₁ is negative for one polarisation and positive for another, and that is the widest of several such stretches. But to count as hyperbolic it has to be larger in size than ε₂ in both, and no such range is 0.05 eV wide. Within that stretch it comes nearest at 5.32 eV, where ε is −0.92 + 8.6i along a, 1.9 + 10i along b and 0.08 + 8.3i along c."]}, "run_times": {"this_property": ["r²SCAN single point with independent-particle optics (12 atoms, 320 k-points, 95 empty bands): 51 min on 4 vCPUs (AMD EPYC)."]}}